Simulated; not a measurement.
{"formula": "Ca9Y3Co4O24", "space_group": "P1", "property": "effective masses", "method": {"name": "r²SCAN+U without spin–orbit coupling or phonons, as the bare bands' conductivity masses, averaged over each edge's carriers at 300 K", "program": "The DFT code and BoltzTraP2 26.3.1"}, "notes": ["A carrier's mass is the harmonic mean over directions.", "The distance to the next band is the least at one k-point, among the states within 0.1 eV of the edge.", "A density-of-states mass is that of one band with both spins which would hold as many carriers.", "The moments are held in their order, which a real crystal may have lost at 300 K. Another order, even of nearly the same energy, can halve or double a heavy mass.", "Values are capped at 50 mₑ. A heavier mass is only rough, and the interpolation's noise can make it far too light.", "The calculated cell is nearly 2 copies of a smaller one. That folds the bands, so the next band can be the same one, brought from another wavevector.", "These masses can depend strongly on the U, and with the same U two codes differed by a quarter in one of our tests. Real carriers in such a crystal may hop as small polarons, which are left out.", "The remaining notes are on the crystal's structure and ground state.", "In our tests on oxides, the gap in r²SCAN with a U missed measured ones by 0.5 eV on average, and was about as often too wide as too narrow.", "r²SCAN+U can choose the wrong magnetic order, or give one to a crystal that really has none."], "caution": "Some of these results are doubtful; see the notes after them.", "structure": {"cell": {"a": 6.311, "b": 8.749, "c": 9.009, "alpha": 90.96, "beta": 88.58, "gamma": 89.56}, "sites": [["Ca", "1a", 0, 0, 0], ["Ca", "1a", 0.0049, 0.5001, 0.5051], ["Ca", "1a", 0.2116, 0.6477, 0.1509], ["Ca", "1a", 0.3588, 0.9661, 0.3291], ["Ca", "1a", 0.3516, 0.4769, 0.8266], ["Ca", "1a", 0.7101, 0.5011, 0.1504], ["Ca", "1a", 0.7157, 1.0006, 0.6496], ["Ca", "1a", 0.8608, 0.1773, 0.3264], ["Ca", "1a", 0.8587, 0.6806, 0.8254], ["Y", "1a", 0.2136, 0.149, 0.646], ["Y", "1a", 0.5066, 0.1494, 0.0011], ["Y", "1a", 0.5056, 0.6478, 0.5037], ["Co", "1a", 0.1053, 0.3252, 0.0693], ["Co", "1a", 0.107, 0.8239, 0.5752], ["Co", "1a", 0.6124, 0.3242, 0.5794], ["Co", "1a", 0.6143, 0.826, 0.0801], ["O", "1a", 0.0304, 0.4946, 0.97], ["O", "1a", 0.044, 1.0009, 0.4693], ["O", "1a", 0.0549, 0.4125, 0.2452], ["O", "1a", 0.0487, 0.9346, 0.7447], ["O", "1a", 0.1718, 0.2146, 0.8994], ["O", "1a", 0.1757, 0.716, 0.4059], ["O", "1a", 0.2014, 0.1454, 0.1764], ["O", "1a", 0.1839, 0.6549, 0.6818], ["O", "1a", 0.3274, 0.3911, 0.5749], ["O", "1a", 0.325, 0.9043, 0.0679], ["O", "1a", 0.3901, 0.8949, 0.5784], ["O", "1a", 0.391, 0.393, 0.068], ["O", "1a", 0.5383, 0.158, 0.4744], ["O", "1a", 0.5259, 0.6679, 0.9749], ["O", "1a", 0.534, 0.2142, 0.7559], ["O", "1a", 0.5382, 0.7201, 0.26], ["O", "1a", 0.6778, 0.4349, 0.4041], ["O", "1a", 0.6785, 0.9341, 0.9033], ["O", "1a", 0.6684, 0.9972, 0.1832], ["O", "1a", 0.667, 0.4961, 0.6852], ["O", "1a", 0.8228, 0.2493, 0.0721], ["O", "1a", 0.822, 0.7522, 0.573], ["O", "1a", 0.8852, 0.7542, 0.0808], ["O", "1a", 0.8951, 0.2577, 0.584]], "relaxed_in": "r²SCAN+U (U = 2.3 eV on Co)", "starting_structure": "a calculated one from the Materials Project"}, "values": {"electron_mass_mₑ": 9.2, "electron_masses_by_direction_mₑ": {"along [1−10]": 3.4, "at 21° from [110]": "over 50", "at 8° from the normal to the ab plane": "over 50"}, "electron_density_of_states_mass_mₑ": 8.0, "effective_density_of_conduction_states_at_300_K_per_cm3": 5.7e+20, "distance_to_the_next_conduction_band_of_its_spin_eV": 0.05, "distance_to_the_conduction_bottom_of_the_other_spin_eV": 0.7, "hole_mass_mₑ": 9.0, "hole_masses_by_direction_mₑ": {"at 9° from [1−10]": 5.3, "at 15° from [111]": 11, "at 24° from [11−1]": 19}, "hole_density_of_states_mass_mₑ": 6.4, "effective_density_of_valence_states_at_300_K_per_cm3": 4.1e+20, "distance_to_the_next_valence_band_of_its_spin_eV": 0.01, "distance_to_the_valence_top_of_the_other_spin_eV": 0.14}, "ground_state": {"method": "r²SCAN+U", "program": "dft", "energy_above_hull_meV_per_atom": 136, "magnetic_order": "ferromagnetic", "kind_of_order_is_decided_in_this_method": false}, "notes_on_the_results": {"notes": ["Electrons: 3.36 mₑ along [1−10], 54 at 21° from [110] and 94 at 8° from the normal to the ab plane, with a harmonic mean of 9.17. Their density-of-states mass, that of one band with both spins which would hold as many carriers as all their valleys do, is 7.99 mₑ. At the edge's own wavevector, the next band of its spin lies 0.31 eV higher. Among the states within 0.1 eV of the edge, that vertical distance falls to about 0.05 eV. The other spin's edge lies about 0.70 eV higher.", "The gap of these bands, 0.46 eV, is well under HSE06's, 1.51, but HSE06 can overstate the gaps of such compounds, so either may be the nearer.", "The real crystal may be a metal, without these band edges.", "The remaining notes are on the crystal's structure and ground state.", "The magnetic order is undecided, since the lowest states are too close to rank with confidence.", "The gap depends on the order: in r²SCAN+U and on the same k-points, another state, with opposed spins and no net moment, has a gap that is 0.07 eV wider."], "on_the_method": {"known_error": "We have no test on magnets or on bands as narrow as its electrons' and holes', whose masses depend strongly on the functional and the U, and whose real carriers often hop as small polarons."}}, "run_times": {"this_property": ["r²SCAN+U single point with band energies, 9 runs (40 atoms, 72 k-points, spin-polarised): from 76 s (bands at 58 k-points) to 9.1 min (bands at 160 k-points) on 16 vCPUs, summing to 45 min.", "BoltzTraP2, band interpolation and Boltzmann transport (40 atoms, 23 bands, 342 irreducible k-points): 12 s on 4 vCPUs (AMD EPYC).", "Together these used 12 vCPU-hours."]}}